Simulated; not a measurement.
{"formula": "AgIn3As2S2", "space_group": "P-4m2", "property": "band gap under pressure", "method": {"name": "r²SCAN+rVV10, from cells of slightly less and more volume with the shape and atoms relaxed, at 0 K", "program": "dft", "known_error": "In our tests of r²SCAN on nine mostly stiff crystals without moments, the gap's dE/d ln V was on average 1.0 eV from the measured one and its dE/dP 7 meV per GPa, though a soft crystal's error per GPa can be many times that."}, "notes": ["The remaining notes are on the crystal's structure and ground state.", "r²SCAN+rVV10 puts Cu's and Ag's filled d levels too high, so such a compound's gap is typically 0.6 to 1.1 eV too narrow, and can close."], "values": {"gap_slope_with_pressure_meV_per_GPa": 45.5, "gap_slope_with_log_volume_eV": -2.76, "least_direct_gap_slope_with_log_volume_eV": -2.76, "hydrostatic_bulk_modulus_GPa": 60.7}, "structure": {"cell": {"a": 4.205, "c": 11.831}, "sites": [["Ag", "1a", 0, 0, 0], ["In", "1d", 0, 0, 0.5], ["In", "2f", 0.5, 0.5, 0.2386], ["As", "2g", 0, 0.5, 0.3689], ["S", "2g", 0, 0.5, 0.8788]], "relaxed_in": "r²SCAN+rVV10", "starting_structure": "a calculated one, made by putting other elements into a structure from the Materials Project or the Crystallography Open Database and relaxing it with the learned potential PET-OMat"}, "ground_state": {"method": "r²SCAN+rVV10", "program": "dft", "energy_above_hull_meV_per_atom": 42, "band_gap_eV": 0.18, "magnetic_order": "none"}, "notes_on_the_results": {"notes": ["With 1% less and more volume (steps of 0.01 in ln V), and the shape and atoms relaxed, the pressure changes by +0.62 and −0.59 GPa, which is a bulk modulus of 60.7 GPa. Each 1% of volume changes a by 0.29% and c by 0.41%.", "The r²SCAN+rVV10 gap changes by +28 meV when squeezed and by −28 meV when stretched, so dE/d ln V is −2.76 eV and dE/dP is 45.5 meV per GPa.", "The gap stays direct, so the least direct gap has nearly the same slope."]}, "run_times": {"this_property": ["r²SCAN+rVV10 relaxation in a fixed cell, 5 runs (8 atoms, 196 k-points): from 9 s (1 step) to 18 s (4 steps) on 16 vCPUs (AMD EPYC), summing to 63 s.", "r²SCAN+rVV10 single point with band energies, 3 runs (8 atoms, 128 k-points): from 8 s (bands at 78 k-points) to 10 s (bands at 85 k-points) on 16 vCPUs (AMD EPYC), summing to 27 s.", "Together these used 24 vCPU-minutes."]}}